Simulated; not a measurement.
{"formula": "AgPtTeO6", "space_group": "C2/c", "property": "electronic permittivity and Born charges", "method": {"name": "HSE06 perturbation theory, with the ions held, on the structure from r²SCAN, in its magnetic order", "program": "dft", "known_error": "In our tests of HSE06 on 15 magnetic insulators, beside four in which it gave no value or didn't finish, the electronic permittivity was typically 6% from the measured one, and no crystal's mean error was much over 10%, except in two compounds of Eu, whose values were 20 and 51% too high, but no tested crystal had a moment on a 4d or 5d metal."}, "notes": ["The indices and the reflectance, at normal incidence, hold well below the gap and above the vibrations, and the polarisability is by Clausius and Mossotti's relation. A single permittivity is a mean over directions, and the single index and the reflectance follow from the mean electronic permittivity. The principal indices are listed lowest first, and the birefringence is their spread.", "Tensors have x along a and y in the plane of a and b, and a Born tensor is that of the atom at its site's listed position, with a row for each direction of the field. An element's sites are numbered in the structure's order.", "The structure's stability wasn't tested in HSE06.", "The values leave out spin–orbit coupling.", "The remaining notes are on the crystal's structure and ground state.", "r²SCAN can choose the wrong magnetic order, or give one to a crystal that really has none."], "caution": "Some of these results are doubtful; see the notes after them.", "structure": {"cell": {"a": 5.298, "b": 8.891, "c": 9.653, "beta": 95.99}, "sites": [["Ag", "4a", 0, 0, 0], ["Pt", "4e", 0, 0.3301, 0.25], ["Te", "4e", 0, 0.6638, 0.25], ["O", "8f", 0.118, 0.4991, 0.6407], ["O", "8f", 0.1608, 0.1855, 0.6392], ["O", "8f", 0.1728, 0.1797, 0.1353]], "relaxed_in": "r²SCAN", "starting_structure": "a calculated one from the Alexandria database"}, "values": {"electronic_permittivity": 6.88, "refractive_index": 2.62, "principal_refractive_indices": [2.253, 2.788, 2.791], "birefringence": 0.538, "reflectance_below_the_gap": 0.201, "electronic_polarisability_Å3_per_formula_unit": 17.9, "electronic_permittivity_tensor": [[6.02, 0, 1.29], [0, 7.79, 0], [1.29, 0, 6.83]], "born_charges_e": [{"site": "Ag", "mean": 2.9, "tensor": [[1.88, -0.2, 0.7], [0.25, 2.97, -0.18], [0.64, -0.04, 3.85]]}, {"site": "Pt", "mean": 2.42, "tensor": [[3.09, 0, 0.11], [0, 2.27, 0], [-0.85, 0, 1.9]]}, {"site": "Te", "mean": 5.56, "tensor": [[5.92, 0, 0.76], [0, 6.52, 0], [0.83, 0, 4.25]]}, {"site": "O1", "mean": -1.67, "tensor": [[-1.25, 0.4, 0.29], [0.36, -2.48, -0.46], [0.49, -0.52, -1.28]]}, {"site": "O2", "mean": -1.92, "tensor": [[-2.27, 0.27, -0.77], [0.49, -1.68, -0.77], [-0.22, -0.94, -1.8]]}, {"site": "O3", "mean": -1.85, "tensor": [[-1.92, 0.39, -0.31], [0.27, -1.72, -1.03], [-0.58, -0.52, -1.91]]}]}, "ground_state": {"method": "r²SCAN", "program": "dft", "energy_above_hull_meV_per_atom": 0, "magnetic_order": "antiferromagnetic"}, "notes_on_the_results": {"notes": ["Where the gap without exact exchange is narrow or closed, as it is here, HSE06's electronic permittivity can be far off.", "The remaining notes are on the crystal's structure and ground state.", "The crystal's relaxation began in space group P-31c with 18 atoms in the primitive cell, and didn't keep that symmetry.", "Without a U, the gap in r²SCAN of a compound with moments on an open d shell can be several times too narrow."]}, "run_times": {"this_property": ["HSE06 single point (18 atoms, 32 k-points, spin-polarised): 43 s on 16 vCPUs (AMD EPYC).", "HSE06 DFPT permittivity and Born charges with their ground state (18 atoms, 32 k-points, further k-points of its own for the field's response, spin-polarised): 12 min on 32 vCPUs (AMD EPYC).", "Together these used 6.5 vCPU-hours."]}}